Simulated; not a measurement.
{"film": "amorphous In–Ta oxide (In:Ta = 5:1)", "defect": "one added H", "series": "Added H atoms in amorphous In–Ta oxide (In:Ta = 5:1), from site to site", "method": "Plane-wave PAW DFT in our DFT code, at the one k-point (¼, ¼, ¼) and at the film's own fixed lattice. r²SCAN found the structures, with the middle of a smooth cutoff at 330 eV in the searches and then at 540 eV. HSE06, DD-PBE0 and HISS are single points at those structures, at 510 eV. DD-PBE0 has 1/ε∞ = 0.243 of exact exchange, by the film's calculated ε∞, and HISS is a double range-separated hybrid. An even number of electrons was relaxed without spin, and then tested for a lower magnetic state in r²SCAN, but in the hybrids' single points only at saddles with a narrow gap, and where Ta has about a fifth or more of r²SCAN's highest filled level. \"HSE06, relaxed\" is no single point, but has each structure converged again in HSE06. At each charge DFT relaxed starting structures about the site, and for a full shell that stayed there a learned potential proposed more. The lowest form at the site was taken, which needn't be the lowest in the cell. Where hops were searched, it then settled, step by step, into any lower minimum that it reaches with its electrons kept, either over less than 0.2 eV or, if that minimum is no hop away, by a way no higher than its lowest hop. Values are for the settled form unless they say otherwise. No search was made for single electrons on one or two Ta ions, which r²SCAN may not hold. H was searched throughout one sphere, of radius 3.5 Å about an O, so its forms lie at different places. At +1 it's a hydroxyl. At −1 it was searched as H⁻ on metal, and separately as a hydroxyl beside two electrons that metals trap within 4.2 Å of the H, and a level takes the lower of those in each method unless it says otherwise. That second search mostly began by drawing two metals together as the O between them made way, or by making room for a lone pair on any Sn, Sb or Ge. It had no learned potential, hops or settling, so how fast its form arises is unknown, and charge 0 wasn't started from it. A hop moves an O or H by over 1.5 Å to another site, or changes what an H is bonded to. It keeps any trapped electrons at every minimum and saddle on its way, and in r²SCAN has a barrier back of at least 0.15 eV. Its barrier is r²SCAN's highest saddle over the start, with no zero-point energy or correction for images. Where it has several, those within 0.1 eV of that one were tested too, and some lower ones, as where its prefactor is large. Its rate adds the waiting time over any of them that lengthens the wait by a quarter or more in some method. An untested one may still be the slowest. A rate is along that one way, and counts no time in any minimum but the start. A hop's end may fall further. A single hop may be undone, so these aren't the activation energies of diffusion. Climbing-image nudged elastic bands (NEBs) ran towards the likeliest neighbouring minima. A saddle was sought at each hump, and any that converged was relaxed down both sides, until saddles, or NEBs with no hump, joined the two ends, or a few rounds had run. The lowest hops found are given, with each sort of end in turn. Rates are from harmonic transition-state theory with quantum modes and no thermal expansion, times Skodje and Truhlar's tunnelling factor for a parabolic barrier. A prefactor is one saddle's rate divided by exp(−barrier/kT), so it includes the zero-point energy, which the barrier leaves out. Every method's rate has r²SCAN's prefactor, in which any other mode within 15 cm⁻¹ of zero counts as 15. The modes are the whole cell's, at the lower cutoff. Structures and charges are r²SCAN's. A metal counts as bonded to O and to H within 2.65 and 2.45 Å for In and 2.6 and 2.3 Å for Ta. A bond to O is broken or made if it passes that by 0.15 Å on both sides. Coordinates are in Å from the O, the vacant site, the H or the middle of two H.", "film's_making": "The film is modelled by 6 cubic and periodic cells of 160 atoms, with no surface and no hydrogen of their own. They're fully oxidised (In at +3, Ta at +5), so no cation dopes them, and they have no carriers. A learned potential cooled each from a melt, at 30 K/ps from 1,900 to 700 K, at no pressure. Its cations began mixed at random, and cells so small can't show whether they would separate. r²SCAN relaxed the cells to zero pressure, though a cube keeps a shear stress, mostly of 1 to 2 GPa, and aged them: it put a vacancy (neutral, and +2) or a proton at each O, or a hydride beside each metal atom, relaxed, undid that and relaxed again, and kept forms that were over 0.04 eV lower with no O–O or metal–metal bond. A wider search can still find lower ones. A sputtered or ALD film isn't made so, and its structure may differ.", "known_errors": "A random sample of defects was repeated, across some tens of amorphous oxides of In or Sn with various other cations. At the same structures, 55 r²SCAN barriers differed in VASP by 0.04 eV (root mean square; 5% of their mean). Against the RPA at the same structures, 227 barriers differed by 14% of their mean in r²SCAN, 8% in HSE06, 7% in DD-PBE0 and 18% in HISS (root mean squares). On average r²SCAN's were 7% lower, and HISS's 7% higher. The following tests are of the same methods in amorphous In–Ga–Zn oxides, and not in this film. At 34 sites r²SCAN's search was repeated with twice the effort and another seed. Of their 50 lowest barriers, 37 stayed within 0.05 eV. The rest moved by a median of 24%, and three several-fold, mostly as the defect began in another form. At the full cutoff and with opposite finite differences, 12 hops' r²SCAN prefactors moved by 0.08 of a decade (root mean square; 20%), but the harmonic approximation itself wasn't tested. Converged again in cells eight times as large, in r²SCAN at the lower cutoff, 61 barriers moved by 0.10 eV (root mean square; 12% of their mean), and most where the defect rearranges the film widely. Nine more had saddles whose filled level lay over r²SCAN's conduction edge or within 0.3 eV of it, and at least four of those ionised. Even with their electrons kept at the defect, the nine fell by 25% on average (17% in HSE06 at those structures), and two by over 75%. ", "lab_check": "Nothing that this method gives for defects in this film has been checked against measurements. Against six measured amorphous oxides with Sn or Mg, HSE06's gaps were on average 31% too narrow, and HISS's and DD-PBE0's 12 and 15% off (root mean squares). What follows is of the same method in oxides of In, Ga and Zn alone. We found no measurement of single hops in a film, or of H⁻'s, so only H⁺'s long-range diffusion was tested. For H⁺ in crystalline In₂O₃, HSE06's diffusivity at 450 °C was 6 times the measured one, within our bar of 30 times, but its activation energy was 44% (0.21 eV) too high, which misses our bar of 25%. In amorphous InGaZnO₄, HSE06's diffusivity (a geometric mean of eight cells) was off from four measured ones by a factor of 12 (from the logarithms' root mean square), within the bar of 30, being about 12 times too low at 100 °C and 19 times too high at 400. Its activation energy was 54% (0.44 eV) over the slope through those four, which misses the bar of 25%, and the other methods' were 46 to 68% over. The search was widened after the first comparison, in which HSE06 had a factor of 14 and 61%. The four are from one study, by way of a later paper's figure, of films rich in H whose ratio we took to be 1:1:1, and don't lie on one line: deuterium's slope up to 200 °C is 0.89 eV, and H's from 300 °C is 1.29. In crystalline ZnO, where we set no bar as measured slopes disagree, HSE06's diffusivity at 300 °C was about 85 times two measured ones, which traps may lower. Models of films' anneals and transistors' drift that were built on like calculations have missed their tests against measurements.", "cell": {"atoms": "In50 Ta10 O100", "side_Å": 12.8, "film's_density_g/cm³": 7.25}, "site": "cell 4, site 72, an O that was chosen at random, apart from its cell's others", "charges": [{"charge": "+1", "start": {"hydrogen_is": "a hydroxyl", "hydrogen": [{"nearest_O_Å": 0.983, "next_O_Å": 1.94, "between_those_O_Å": 2.75, "nearest_O's_metals": "In at 2.18 Å (6 O), In at 2.26 Å (6 O), In at 2.40 Å (5 O)", "Bader_charge_e": 0.61}]}, "search": "16 relaxations at neighbouring places, 26 NEBs and 33 saddles", "hops": [{"hop": "the proton moves to another O", "saddles_on_the_way": 1, "H_moves_Å": [1.09], "film's_change": {"furthest_move": "In by 0.34 Å", "bonds_broken": "1 In–O"}, "saddle": {"its_unstable_mode_moves_most": "H", "hydrogen": [{"nearest_O_Å": 1.199, "next_O_Å": 1.27, "between_those_O_Å": 2.39, "nearest_O's_metals": "In at 2.13 Å (5 O), In at 2.14 Å (5 O), In at 2.42 Å (6 O)", "Bader_charge_e": 0.61}], "atoms_within_3.5_Å_of_the_moving_H_xyz": "H 0.00 0.00 0.00; O 0.26 1.11 0.37; O 0.22 -1.03 -0.71; In 1.84 0.68 -1.00; O -1.18 -1.25 1.79; In 1.41 -2.24 0.56; In -1.29 2.43 -0.28; In -1.56 -1.83 -1.55; O 1.42 -0.93 2.31; O 2.90 -0.83 0.03; In 0.68 1.25 2.74; O -3.03 -0.83 -0.39; O -2.66 1.42 1.10; Ta -2.83 -0.55 1.51; O -1.42 -0.17 -2.97", "imaginary_wavenumber_cm⁻¹": 981}, "end": {"hydrogen_is": "a hydroxyl", "hydrogen": [{"nearest_O_Å": 0.983, "next_O_Å": 2.09, "between_those_O_Å": 2.72, "nearest_O's_metals": "In at 2.18 Å (5 O), In at 2.19 Å (5 O), In at 2.49 Å (6 O)", "Bader_charge_e": 0.6}]}, "end_over_the_start_eV": {"r²SCAN": 0.12, "HSE06": 0.07, "DD-PBE0": 0.07, "HISS": 0.02, "HSE06, relaxed": 0.07}, "barrier_eV": {"r²SCAN": 0.36, "HSE06": 0.35, "DD-PBE0": 0.36, "HISS": 0.4, "HSE06, relaxed": 0.35}, "barrier's_range_across_methods": {"eV": 0.05, "percent_of_their_mean": 14}, "zero-point_change_eV": -0.11, "rates": {"100 °C": {"prefactor_THz": 310.0, "log10_of_the_rate_per_second": {"r²SCAN": 9.6, "HSE06": 9.7, "DD-PBE0": 9.7, "HISS": 9.1, "HSE06, relaxed": 9.8}, "range_in_decades": 0.7, "H's_rate_over_D's": 4.6}, "250 °C": {"prefactor_THz": 93.0, "log10_of_the_rate_per_second": {"r²SCAN": 10.5, "HSE06": 10.6, "DD-PBE0": 10.5, "HISS": 10.1, "HSE06, relaxed": 10.6}, "range_in_decades": 0.5, "H's_rate_over_D's": 3.0}, "400 °C": {"prefactor_THz": 51.0, "log10_of_the_rate_per_second": {"r²SCAN": 11.0, "HSE06": 11.1, "DD-PBE0": 11.0, "HISS": 10.7, "HSE06, relaxed": 11.1}, "range_in_decades": 0.4, "H's_rate_over_D's": 2.4}}}, {"hop": "the proton moves to another O", "saddles_on_the_way": 1, "H_moves_Å": [2.49], "film's_change": {"furthest_move": "O by 0.46 Å", "bonds_broken": "2 In–O"}, "saddle": {"its_unstable_mode_moves_most": "H", "hydrogen": [{"nearest_O_Å": 0.973, "next_O_Å": 2.13, "between_those_O_Å": 2.87, "nearest_O's_metals": "Ta at 1.96 Å (6 O), Ta at 2.33 Å (6 O)", "Bader_charge_e": 0.6}], "atoms_within_3.5_Å_of_the_moving_H_xyz": "H 0.00 0.00 0.00; O -0.21 0.55 0.78; O -0.89 -1.79 -0.74; O 1.35 0.46 -1.72; Ta -1.98 1.38 0.59; In -0.52 0.03 -2.53; O -1.97 1.06 -1.30; In 2.57 -0.58 -0.29; O 1.67 -1.63 1.27; Ta 1.14 -0.16 2.54; O 2.39 0.86 1.41; In -1.70 -2.14 1.23; O -0.46 -1.26 2.68; O -2.85 -0.35 1.29; O 1.31 3.16 -0.44", "imaginary_wavenumber_cm⁻¹": 449}, "end": {"hydrogen_is": "a hydroxyl", "hydrogen": [{"nearest_O_Å": 0.99, "next_O_Å": 1.71, "between_those_O_Å": 2.67, "nearest_O's_metals": "In at 2.17 Å (5 O), In at 2.19 Å (6 O)", "Bader_charge_e": 0.6}]}, "end_over_the_start_eV": {"r²SCAN": 0.28, "HSE06": 0.24, "DD-PBE0": 0.24, "HISS": 0.2, "HSE06, relaxed": 0.24}, "barrier_eV": {"r²SCAN": 0.72, "HSE06": 0.74, "DD-PBE0": 0.74, "HISS": 0.77, "HSE06, relaxed": 0.74}, "barrier's_range_across_methods": {"eV": 0.05, "percent_of_their_mean": 7}, "zero-point_change_eV": -0.03, "rates": {"100 °C": {"prefactor_THz": 11.0, "log10_of_the_rate_per_second": {"r²SCAN": 3.3, "HSE06": 3.0, "DD-PBE0": 3.0, "HISS": 2.6, "HSE06, relaxed": 3.0}, "range_in_decades": 0.7, "H's_rate_over_D's": 1.5}, "250 °C": {"prefactor_THz": 9.7, "log10_of_the_rate_per_second": {"r²SCAN": 6.0, "HSE06": 5.8, "DD-PBE0": 5.8, "HISS": 5.5, "HSE06, relaxed": 5.9}, "range_in_decades": 0.5, "H's_rate_over_D's": 1.4}, "400 °C": {"prefactor_THz": 9.2, "log10_of_the_rate_per_second": {"r²SCAN": 7.6, "HSE06": 7.4, "DD-PBE0": 7.4, "HISS": 7.2, "HSE06, relaxed": 7.4}, "range_in_decades": 0.4, "H's_rate_over_D's": 1.4}}}, {"hop": "the proton moves to another O", "saddles_on_the_way": 2, "H_moves_Å": [3.02], "film's_change": {"furthest_move": "O by 0.54 Å", "move_over_0.5_Å": "1 O", "bonds_broken": "2 In–O"}, "saddle": {"its_unstable_mode_moves_most": "H", "hydrogen": [{"nearest_O_Å": 1.202, "next_O_Å": 1.25, "between_those_O_Å": 2.43, "nearest_O's_metals": "In at 2.17 Å (6 O), In at 2.20 Å (6 O), In at 2.36 Å (6 O), In at 2.47 Å (6 O)", "Bader_charge_e": 0.59}], "atoms_within_3.5_Å_of_the_moving_H_xyz": "H 0.00 0.00 0.00; O -0.43 -0.99 -0.52; O 0.12 1.04 0.68; In -1.96 0.79 0.26; In 1.63 -1.27 -1.11; O 1.43 -1.58 1.11; O 1.76 0.66 -1.76; In 1.23 0.17 2.30; In -0.52 -2.54 1.26; O -2.10 -1.10 1.77; In 0.13 1.87 -2.33; O -1.68 2.32 -1.22; In -1.31 -1.54 -2.46; O -2.99 -0.41 -1.14; In 1.41 3.00 0.77; O -1.08 0.38 -3.22", "imaginary_wavenumber_cm⁻¹": 969}, "end": {"hydrogen_is": "a hydroxyl", "hydrogen": [{"nearest_O_Å": 0.987, "next_O_Å": 1.76, "between_those_O_Å": 2.74, "nearest_O's_metals": "In at 2.19 Å (7 O), In at 2.20 Å (6 O), In at 2.32 Å (6 O)", "Bader_charge_e": 0.57}]}, "end_over_the_start_eV": {"r²SCAN": 0.85, "HSE06": 0.79, "DD-PBE0": 0.79, "HISS": 0.75, "HSE06, relaxed": 0.78}, "barrier_eV": {"r²SCAN": 1.02, "HSE06": 1.0, "DD-PBE0": 1.01, "HISS": 1.05, "HSE06, relaxed": 1.0}, "barrier's_range_across_methods": {"eV": 0.05, "percent_of_their_mean": 5}, "zero-point_change_eV": -0.11, "rates": {"100 °C": {"prefactor_THz": 310.0, "log10_of_the_rate_per_second": {"r²SCAN": 0.7, "HSE06": 1.0, "DD-PBE0": 0.9, "HISS": 0.4, "HSE06, relaxed": 1.0}, "range_in_decades": 0.6, "H's_rate_over_D's": 3.8}, "250 °C": {"prefactor_THz": 110.0, "log10_of_the_rate_per_second": {"r²SCAN": 4.2, "HSE06": 4.4, "DD-PBE0": 4.3, "HISS": 4.0, "HSE06, relaxed": 4.4}, "range_in_decades": 0.5, "H's_rate_over_D's": 2.7}, "400 °C": {"prefactor_THz": 60.0, "log10_of_the_rate_per_second": {"r²SCAN": 6.1, "HSE06": 6.3, "DD-PBE0": 6.2, "HISS": 6.0, "HSE06, relaxed": 6.3}, "range_in_decades": 0.4, "H's_rate_over_D's": 2.3}}}]}, {"charge": "−1", "start": {"hydrogen_is": "H on metal", "hydrogen": [{"nearest_O_Å": 2.233, "its_metals": "In at 1.75 Å (5 O), In at 2.21 Å (6 O)", "Bader_charge_e": -0.37}]}, "search": "22 relaxations at neighbouring places, 12 NEBs and 23 saddles", "ionising": "It can give electrons to the conduction band, as it becomes a hydroxyl. In r²SCAN the lowest such way found has its top 0.60 eV over the start. That is only an upper bound, and has no rate, since the band lies well over its true edge at this k-point. That way is lower than any hop that was found at this charge, so in r²SCAN it would probably ionise first.", "hops": [{"hop": "H moves among the metals", "saddles_on_the_way": 1, "H_moves_Å": [2.64], "film's_change": {"furthest_move": "O by 0.49 Å", "bonds_made": "1 In–O"}, "saddle": {"its_unstable_mode_moves_most": "H", "hydrogen": [{"nearest_O_Å": 2.36, "its_metals": "In at 1.93 Å (5 O)", "Bader_charge_e": -0.4}], "atoms_within_3.5_Å_of_the_moving_H_xyz": "H 0.00 0.00 0.00; In 1.87 -0.17 -0.45; O -1.08 -2.10 -0.06; O 1.23 1.89 -0.83; In -2.06 1.05 -0.89; O 0.78 -1.34 -2.03; O -1.12 2.24 0.60; O 2.78 0.26 1.48; O 1.35 -2.84 0.66; Ta 0.27 -3.08 -0.93; O -0.43 0.06 3.21; O -3.04 0.37 1.11; Ta 0.53 3.24 0.42; In -1.78 1.46 2.41; O 1.28 2.52 1.96; In -2.86 -1.74 0.81", "imaginary_wavenumber_cm⁻¹": 409}, "end": {"hydrogen_is": "H on metal", "hydrogen": [{"nearest_O_Å": 2.563, "its_metals": "In at 1.78 Å (5 O)", "Bader_charge_e": -0.39}]}, "end_over_the_start_eV": {"r²SCAN": 0.47, "HSE06": 0.49, "DD-PBE0": 0.49, "HISS": 0.52, "HSE06, relaxed": 0.49}, "barrier_eV": {"r²SCAN": 0.84, "HSE06": 0.93, "DD-PBE0": 0.93, "HISS": 1.06, "HSE06, relaxed": 0.93}, "barrier's_range_across_methods": {"eV": 0.22, "percent_of_their_mean": 24}, "zero-point_change_eV": -0.09, "rates": {"100 °C": {"prefactor_THz": 410.0, "log10_of_the_rate_per_second": {"r²SCAN": 3.3, "HSE06": 2.1, "DD-PBE0": 2.1, "HISS": 0.3, "HSE06, relaxed": 2.1}, "range_in_decades": 3.0, "H's_rate_over_D's": 1.9}, "250 °C": {"prefactor_THz": 250.0, "log10_of_the_rate_per_second": {"r²SCAN": 6.3, "HSE06": 5.4, "DD-PBE0": 5.5, "HISS": 4.2, "HSE06, relaxed": 5.5}, "range_in_decades": 2.1, "H's_rate_over_D's": 1.6}, "400 °C": {"prefactor_THz": 200.0, "log10_of_the_rate_per_second": {"r²SCAN": 8.0, "HSE06": 7.3, "DD-PBE0": 7.4, "HISS": 6.4, "HSE06, relaxed": 7.4}, "range_in_decades": 1.7, "H's_rate_over_D's": 1.5}}}, {"hop": "H moves among the metals", "saddles_on_the_way": 1, "H_moves_Å": [3.25], "film's_change": {"furthest_move": "O by 1.41 Å", "move_over_0.5_Å": "1 O", "bonds_broken": "4 In–O", "bonds_made": "1 In–O"}, "saddle": {"its_unstable_mode_moves_most": "H", "hydrogen": [{"nearest_O_Å": 2.147, "its_metals": "In at 1.72 Å (4 O), In at 2.10 Å (5 O)", "Bader_charge_e": -0.35}], "atoms_within_3.5_Å_of_the_moving_H_xyz": "H 0.00 0.00 0.00; In 0.46 0.39 1.61; In -0.03 0.18 -2.09; O 1.68 1.11 -0.74; O -0.83 -1.56 1.38; O -1.90 0.62 -1.21; O 1.05 -1.60 -1.59; In -2.51 -1.09 0.13; In 0.19 -2.75 0.06; O -0.56 2.30 1.59; O -2.69 0.50 1.54; In -2.26 2.21 0.15; In 2.93 -0.52 -1.15; O -1.59 -2.49 -1.25", "imaginary_wavenumber_cm⁻¹": 134}, "end": {"hydrogen_is": "H on metal", "hydrogen": [{"nearest_O_Å": 2.216, "its_metals": "In at 1.78 Å (4 O), In at 2.09 Å (5 O)", "Bader_charge_e": -0.4}]}, "end_over_the_start_eV": {"r²SCAN": 0.61, "HSE06": 0.54, "DD-PBE0": 0.54, "HISS": 0.47, "HSE06, relaxed": 0.54}, "barrier_eV": {"r²SCAN": 1.55, "HSE06": 1.52, "DD-PBE0": 1.53, "HISS": 1.61, "HSE06, relaxed": 1.53}, "barrier's_range_across_methods": {"eV": 0.09, "percent_of_their_mean": 6}, "zero-point_change_eV": -0.01, "rates": {"100 °C": {"prefactor_THz": 6.2, "log10_of_the_rate_per_second": {"r²SCAN": -8.1, "HSE06": -7.7, "DD-PBE0": -7.8, "HISS": -8.9, "HSE06, relaxed": -7.8}, "range_in_decades": 1.2, "H's_rate_over_D's": 1.1}, "250 °C": {"prefactor_THz": 6.5, "log10_of_the_rate_per_second": {"r²SCAN": -2.1, "HSE06": -1.8, "DD-PBE0": -1.9, "HISS": -2.7, "HSE06, relaxed": -1.9}, "range_in_decades": 0.8, "H's_rate_over_D's": 1.1}, "400 °C": {"prefactor_THz": 6.7, "log10_of_the_rate_per_second": {"r²SCAN": 1.2, "HSE06": 1.4, "DD-PBE0": 1.4, "HISS": 0.8, "HSE06, relaxed": 1.4}, "range_in_decades": 0.7, "H's_rate_over_D's": 1.1}}}]}], "note_on_the_runs": "A run of rough relaxations has up to four, with the time of all and the steps of the longest.", "run_times": ["rough r²SCAN relaxations of a search, in our DFT code, 10 runs (161 atoms): 474 to 1,479 s each on 4 vCPUs (AMD EPYC, AMD EPYC 9755, Intel Xeon).", "rough r²SCAN bands, with their saddles and descents, in our DFT code, 38 runs (161 atoms): 405 to 6,306 s each on 4 vCPUs (AMD EPYC, AMD EPYC 9755, Intel Xeon).", "r²SCAN saddle search and single point, in our DFT code, 6 runs (161 atoms): 292 to 992 s each on 8 vCPUs (AMD EPYC, Intel Xeon).", "single points in HSE06, DD-PBE0, HISS, with the search for lower states, in our DFT code, 10 runs (161 atoms): 751 to 1,798 s each on 16 vCPUs (AMD EPYC, Intel Xeon 6975P-C, Intel Xeon Platinum 8488C).", "HSE06 saddle search and single point, in our DFT code, 5 runs (161 atoms): 815 to 2,110 s each on 16 vCPUs (AMD EPYC, Intel Xeon, Intel Xeon Platinum 8488C).", "r²SCAN relaxation and single point, in our DFT code, 5 runs (161 atoms): 245 to 385 s each on 8 vCPUs (AMD EPYC, Intel Xeon).", "HSE06 relaxation and single point, in our DFT code, 5 runs (161 atoms): 496 to 925 s each on 16 vCPUs (AMD EPYC, AMD EPYC 9755, Intel Xeon, Intel Xeon 6975P-C).", "the whole cell's rough r²SCAN force constants, by finite differences, in our DFT code, 7 runs (161 atoms): 3,470 to 8,473 s each on 16 vCPUs (AMD EPYC, Intel Xeon)."]}